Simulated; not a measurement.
{"formula": "Mn3PtN", "space_group": "Pm-3m", "property": "surface energy and work function", "of": {"face": "(1 1 0)", "termination": "half a plane of Mn, with MnPtN at 1.43 Å beneath it as cut"}, "method": {"name": "r²SCAN on a slab", "program": "dft", "known_error": "In our r²SCAN tests on four faces of Fe and Ni, work functions were 0.25 to 1.0 eV too low, and Fe's mean surface energy matched measurement; other magnets' are untested."}, "notes": ["The slab was started in the crystal's magnetic order, and no other was tried at the face.", "The surface stress is rough: in our test on one face of a metal, it went from 0.8 to 1.9 N/m with the mesh and the thickness.", "The moments are sizes, for each element's outermost atoms, however deep those lie. Each is within a sphere whose radius is about 0.4 of its atom's shortest bond, so a change in that bond at the face changes the value by that alone.", "The cut leaves half of one plane on each side, and a face that ends in a whole plane can have very different values.", "The cut breaks 35.9 Mn–Mn (2.77 to 2.85 Å), 26.9 Mn–Pt (2.77 to 2.85 Å) and 9.0 Mn–N (2.02 Å) bonds per nm², for the two new faces together.", "The slab is bare and stoichiometric. A learned potential (PET-OMat) chose its cut and starting positions, from which r²SCAN relaxed it. A reconstruction may have been missed, and no other thickness was tried.", "The values leave out spin–orbit coupling.", "The remaining notes are on the crystal's structure and ground state.", "r²SCAN can give a metal moments that are too large, or that the real one lacks, and can choose the wrong order.", "r²SCAN's large moments on Mn made several metals' volumes over 5% too large in our tests."], "caution": "The crystal's structure or ground state is in some doubt; see the notes after the results.", "structure": {"cell": {"a": 3.99}, "sites": [["Mn", "3c", 0, 0.5, 0.5], ["Pt", "1a", 0, 0, 0], ["N", "1b", 0.5, 0.5, 0.5]], "relaxed_in": "r²SCAN", "starting_structure": "a measured one from the Crystallography Open Database", "slab": {"atoms": 40, "thickness_A": 11.4, "surface_cell": {"a": 5.7, "b": 7.82, "gamma": 90.0}}}, "values": {"surface_energy_J_per_m2": 1.67, "work_function_eV": 3.62, "tensile_surface_stress_averaged_over_directions_N_per_m": 1.0, "outer_atoms_move_out_from_slab_middle_A": {"Mn": -0.29}, "moment_within_spheres_of_topmost_atoms_μB": {"Mn": 3.83}, "their_moment_within_spheres_in_the_crystal_μB": {"Mn": 3.39}}, "ground_state": {"method": "r²SCAN", "program": "dft", "energy_above_hull_meV_per_atom": 0, "magnetic_order": "antiferromagnetic"}, "notes_on_the_results": {"notes": ["Another cut of this face gives 1.85 J/m², as the mean of its two sides.", "The remaining notes are on the crystal's structure and ground state.", "In its magnetic order, a distortion strains the crystal by up to 2.1% and shifts atoms by up to 0.03 Å, which is averaged out in the structure that is given."]}, "run_times": {"this_property": ["The learned potential PET-OMat, first guess at the structure, which DFT may not use (10 atoms): 13 s on 4 vCPUs (AMD EPYC).", "The learned potential PET-OMat, screening and relaxations of candidate slabs, 3 runs (at most 96 atoms): from 28 s (1 face) to 2.1 min (7 faces) on 16 vCPUs, summing to 3.4 min.", "r²SCAN relaxation in a fixed cell, 6 runs (spin-polarised, cell with vacuum): from 27 s (20 atoms, 81 k-points, 4 steps) to 4.2 min (50 atoms, 28 k-points, 6 steps) on 16 vCPUs (AMD EPYC), summing to 14 min.", "r²SCAN single point, 9 runs (spin-polarised): from 18 s (10 atoms, 1,764 k-points) to 4.8 min (50 atoms, 60 k-points, cell with vacuum) on 16 vCPUs (AMD EPYC), summing to 16 min.", "Together these used 8.8 vCPU-hours.", "These runs were for 6 cuts of its faces together."]}}